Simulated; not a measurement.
{"formula": "MgS2O7", "space_group": "P-1", "property": "effective masses", "method": {"name": "r²SCAN without spin–orbit coupling or phonons, as the bare bands' conductivity masses, averaged over each edge's carriers at 300 K", "program": "The DFT code and BoltzTraP2 26.3.1"}, "notes": ["A carrier's mass is the harmonic mean over directions.", "The distance to the next band is the least at one k-point, among the states within 0.1 eV of the edge.", "A density-of-states mass gives the effective density of states at 300 K, and can lie under the conductivity mass where a band isn't parabolic.", "Values are capped at 50 mₑ. A heavier mass is only rough, and the interpolation's noise can make it far too light.", "The remaining notes are on the crystal's structure and ground state.", "The gap in r²SCAN is typically 20 to 30% too narrow, by our tests."], "caution": "Some of these results are doubtful; see the notes after them.", "values": {"electron_mass_mₑ": 0.64, "electron_masses_by_direction_mₑ": {"at 20° from the normal to the ac plane": 0.51, "at 8° from c": 0.71, "at 23° from a": 0.74}, "electron_density_of_states_mass_mₑ": 0.63, "effective_density_of_conduction_states_at_300_K_per_cm3": 1.3e+19, "conduction_bottom_at": "Γ", "distance_to_the_next_conduction_band_eV": 0.91, "hole_mass_mₑ": 15, "hole_masses_by_direction_mₑ": {"along a": 5.7, "at 12° from c": "over 50", "at 11° from the normal to the ac plane": "over 50"}, "hole_density_of_states_mass_mₑ": 13, "effective_density_of_valence_states_at_300_K_per_cm3": 1.1e+21, "valence_top_at": "Γ", "distance_to_the_next_valence_band_eV": 0.06}, "structure": {"cell": {"a": 4.911, "b": 6.982, "c": 8.237, "alpha": 92.44, "beta": 94.7, "gamma": 105.99}, "sites": [["Mg", "1a", 0, 0, 0], ["Mg", "1h", 0.5, 0.5, 0.5], ["S", "2i", 0.0043, 0.643, 0.2662], ["S", "2i", 0.3685, 0.7505, 0.811], ["O", "2i", 0.0884, 0.8077, 0.1646], ["O", "2i", 0.1578, 0.3212, 0.6025], ["O", "2i", 0.1584, 0.8591, 0.8199], ["O", "2i", 0.2169, 0.5243, 0.8622], ["O", "2i", 0.2328, 0.558, 0.3148], ["O", "2i", 0.3974, 0.1893, 0.063], ["O", "2i", 0.4467, 0.7294, 0.647]], "relaxed_in": "r²SCAN", "starting_structure": "a calculated one from the Materials Project"}, "ground_state": {"method": "r²SCAN", "program": "dft", "energy_above_hull_meV_per_atom": 0, "magnetic_order": "none"}, "notes_on_the_results": {"notes": ["Holes, whose edge lies at Γ: 5.71 mₑ along a, 77 at 12° from c and 88 at 11° from the normal to the ac plane, with a harmonic mean of 15.0. Their density-of-states mass, with all bands and valleys, is 12.5 mₑ. At the edge's own wavevector, the next band lies 0.22 eV lower. Among the states within 0.1 eV of the edge, that vertical distance falls to about 0.06 eV."], "on_the_method": {"known_error": "We have no test on bands as narrow as its holes', whose masses depend strongly on the functional, and whose real carriers often hop as small polarons, while in our tests the electrons' masses of 12 semiconductors were 8% off HSE06's."}}, "run_times": {"this_property": ["r²SCAN single point with band energies, 5 runs (20 atoms, 40 k-points): from 7 s (bands at 106 k-points) to 36 s (bands at 320 k-points) on 16 vCPUs (AMD EPYC), summing to 1.9 min.", "BoltzTraP2, band interpolation and Boltzmann transport (20 atoms, 5 bands, 593 irreducible k-points): 6 s on 4 vCPUs (Intel Xeon).", "Together these used 31 vCPU-minutes."]}}